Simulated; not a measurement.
{"formula": "SnP2S6", "space_group": "R3", "property": "relaxed structure and ground state", "method": {"name": "OFR2", "program": "VASP 6.6.1", "in_general": "The crystal is relaxed with density functional theory in VASP, a plane-wave PAW code, using OFR2, a meta-GGA functional that takes the density's Laplacian in place of the orbitals' kinetic energy, with spin. DFT starts from a learned potential's guess (PET-MAD or PET-OMat) where that lies near the starting structure, and from the starting structure too where the guess goes far. A few collinear magnetic orders are tried wherever a moment survives, and the relaxation keeps the starting symmetry unless such an order lowers it. All this is at 0 K, for perfectly ordered crystals, without zero-point energy, spin–orbit coupling, a Hubbard U or long-range dispersion forces. VASP gives the energies, forces and stresses, and our own optimiser moves the atoms and the cell, with the stress corrected for the finite cutoff. In our tests 14 of 17 magnets with up to four atoms gave a result, for 4 to 38 core-hours each, and most larger ones hadn't after three hours on 16 CPUs. Its stress missed its energy's slope by enough to move the volumes of elemental H, Mn and Fe by 4 to 5%, and its forces on Zr were noisy by up to 0.08 eV/Å. Two elements that it doesn't take here converged in it to energies that seem too low by over 0.1 eV per atom, and a compound could do the same.", "caveats": ["In our tests this functional took one or more elements, which it isn't run on, to energies that seem too low by over 0.1 eV per atom. A compound could do the same."]}, "values": {"volume_Å3_per_atom": 23.06, "density_g_per_cm3": 2.98, "formation_energy_eV_per_atom": -0.313, "band_gap_eV": 1.34, "least_direct_gap_eV": 1.55, "magnetic_order": "none"}, "structure": {"cell": {"a": 6.027, "c": 19.792}, "sites": [["Sn", "3a", 0, 0, 0], ["P", "3a", 0, 0, 0.2766], ["P", "3a", 0, 0, 0.389], ["S", "9b", 0.0129, 0.3375, 0.0836], ["S", "9b", 0.0137, 0.6779, 0.9157]], "relaxed_in": "OFR2", "starting_structure": "a calculated one from the Materials Project", "before_relaxation": {"space_group": "R3", "cell": {"a": 6.059, "c": 20.255}, "sites": [["Sn", "3a", 0, 0, 0], ["P", "3a", 0, 0, 0.2782], ["P", "3a", 0, 0, 0.3877], ["S", "9b", 0.0183, 0.3397, 0.0816], ["S", "9b", 0.0191, 0.6808, 0.9179]]}}, "notes_on_the_results": {"notes": ["Relaxed SnP₂S₆: space group R3, 9 atoms in the primitive cell, 23.06 Å³ per atom, 2.98 g/cm³", "Neighbours: Sn has 6 S at 2.59 Å [SnS₆ octahedron, angles 83 to 99°]. P1 has 3 S at 2.04 Å and 1 P at 2.22 Å. P2 has 3 S at 2.03 Å and 1 P at 2.22 Å. S1 has 1 P at 2.03 Å and 1 Sn at 2.59 Å (P–S–Sn 103°). S2 has 1 P at 2.04 Å and 1 Sn at 2.59 Å (P–S–Sn 104°).", "The strongest bonds, judged by their lengths, form layers, and the shortest contact between those is S–S at 3.82 Å.", "Formation energy: −0.313 eV per atom, from grey Sn (space group Fd-3m), black P (space group Cmce; measured enthalpies usually start from red P or else from white P, which lies higher) and orthorhombic S₈ (space group Fddd).", "Magnetism: no moments survive from a start with parallel spins.", "Band gap (OFR2): 1.34 eV, indirect, from a point near k = (0.68, −0.34, 0.31) to Γ. The least direct gap is 1.55 eV, at a point near k = (0.35, 0.31, 0.01). Here k is in the reciprocal axes of the conventional cell."]}, "run_times": {"this_calculation": ["VASP, OFR2 single point (9 atoms, 25 k-points, spin-polarised, light settings): 82 s on 4 vCPUs (AMD EPYC).", "The learned potential PET-OMat, finite-difference Hessian to precondition DFT's relaxation, 2 runs (9 atoms): 8 to 11 s each on 4 vCPUs (AMD EPYC).", "VASP, OFR2 relaxation (9 atoms, 25 k-points, 4 steps): 7.4 min on 4 vCPUs (AMD EPYC).", "VASP, OFR2 relaxation (9 atoms, 100 k-points, 3 steps): 2.1 min on 16 vCPUs (AMD EPYC).", "VASP, OFR2 single point with band energies (9 atoms, 4×4×4 k-mesh, bands at 127 k-points): 1.8 min on 16 vCPUs (AMD EPYC).", "Together these used 99 vCPU-minutes."]}}